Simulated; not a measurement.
{"formula": "Be2Sn2As3P", "space_group": "C2", "property": "surface energy and band edges", "of": {"face": "(0 0 1)", "termination": "half a plane of As, with Sn at 0.65 Å beneath it as cut"}, "method": {"name": "r²SCAN on a slab, with HSE06 for the band edges that are marked so", "program": "dft", "known_error": "In our tests on ten faces, ionisation energies were on average 0.4 eV off in HSE06 and 0.8 in r²SCAN, and up to 1.1 and 1.7 too low (MgO), and seven faces' affinities 0.3 and 0.4 eV off on average, and up to 0.9 and 1.2; the surface energy is untested."}, "notes": ["The band edges are the crystal's own, and leave out the face's states in the gap.", "The cut leaves half of one plane on each side, and a face that ends in a whole plane can have very different values.", "The cut breaks 8.6 Sn–As (2.61 to 2.62 Å) and 2.9 Be–As (2.29 Å) bonds per nm², for the two new faces together.", "The slab is bare and stoichiometric. A learned potential (PET-OMat) chose its cut and starting positions, from which r²SCAN relaxed it, with its middle held. A reconstruction may have been missed.", "The values leave out spin–orbit coupling."], "caution": "Some of these results are doubtful; see the notes after them.", "structure": {"cell": {"a": 12.473, "b": 5.562, "c": 5.561, "beta": 116.28}, "sites": [["Be", "4c", 0.1214, 0, 0.3804], ["Sn", "4c", 0.1241, 0.4876, 0.87], ["As", "2a", 0, 0.7955, 0], ["As", "4c", 0.2499, 0.7439, 0.6952], ["P", "2b", 0, 0.1954, 0.5]], "relaxed_in": "r²SCAN", "starting_structure": "a calculated one from the Open Quantum Materials Database", "slab": {"atoms": 80, "thickness_A": 24.9, "surface_cell": {"a": 5.56, "b": 12.47, "gamma": 90.0}}}, "values": {"surface_energy_J_per_m2": 1.05, "ionisation_energy_eV": 4.79, "electron_affinity_eV": 3.79, "ionisation_energy_hse06_eV": 4.93, "electron_affinity_hse06_eV": 3.57, "gap_at_face_eV": 0.57, "empty_surface_states_below_conduction_bottom_eV": 0.43, "tensile_surface_stress_averaged_over_directions_N_per_m": 2.1, "outer_atoms_move_out_from_slab_middle_A": {"As": -0.3}}, "ground_state": {"method": "r²SCAN", "program": "dft", "energy_above_hull_meV_per_atom": 3, "magnetic_order": "none"}, "notes_on_the_results": {"notes": ["Relaxing moves As atoms by up to 1.2 Å, so the values are of a face that has rearranged, and may no longer end as it was cut.", "Another cut of this face gives 1.17 J/m², as the mean of its two sides.", "Another cut of this face gives 0.98 J/m².", "The remaining notes are on the crystal's structure and ground state.", "At its size, the gap in r²SCAN is typically 20 to 40% too narrow, by our tests, and can be under half the real one."]}, "run_times": {"this_property": ["The learned potential PET-OMat, first guess at the structure, which DFT may not use (8 atoms): 14 s on 4 vCPUs (AMD EPYC).", "The learned potential PET-OMat, screening and relaxations of candidate slabs, 4 runs (at most 128 atoms): from 44 s (1 face) to 4.0 min (15 faces) on 16 vCPUs (Intel Xeon), summing to 6.7 min.", "r²SCAN single point, 29 runs: from 13 s (24 atoms, 12 k-points, cell with vacuum) to 2.4 min (40 atoms, 80 k-points, cell with vacuum) on 16 vCPUs (AMD EPYC), summing to 28 min.", "r²SCAN single point, 5 runs: from 28 s (8 atoms, 225 k-points) to 39 s (24 atoms, 9 k-points, cell with vacuum) on 4 vCPUs (AMD EPYC), summing to 2.7 min.", "r²SCAN relaxation in a fixed cell, 13 runs (cell with vacuum): from 37 s (24 atoms, 16 k-points, 4 steps) to 2.2 min (40 atoms, 42 k-points, 7 steps) on 16 vCPUs (AMD EPYC), summing to 15 min.", "r²SCAN single point with band energies, 5 runs (cell with vacuum): from 73 s (40 atoms, 25 k-points, bands at 20 k-points) to 3.5 min (80 atoms, 18 k-points, bands at 18 k-points) on 16 vCPUs (AMD EPYC), summing to 12 min.", "r²SCAN single point with band energies, 2 runs (8 atoms, bands at 1 k-point): 13 s (135 k-points) and 16 s (5×5×5 k-mesh) on 4 vCPUs (AMD EPYC).", "HSE06 single point with band energies (8 atoms, 5×5×5 k-mesh, bands at 3 k-points): 44 s on 16 vCPUs (AMD EPYC).", "HSE06 single point, 6 runs (cell with vacuum): from 4.1 min (24 atoms, 9 k-points) to 2.3 h (48 atoms, 6 k-points) on 16 vCPUs (AMD EPYC), summing to 6.4 h.", "Together these used 119 vCPU-hours.", "These runs were for 7 cuts of its faces together."]}}